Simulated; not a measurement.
{"series": "direct exchange between the top two layers, as the top layers change (dopant: Sb; crystal: Si; face: (001)-2×1; cover: none)", "what_changes": "the top layers", "about": "These values are gathered from the members' own records, and the series may have further members that aren't given here. A pair of members is compared in the methods that have both. The methods disagree on it if two put it in opposite orders, each by more than any stated margin, and it's otherwise too close to tell if one is within that margin. Signs are counted likewise. A percentage is null where the mean size is within the margin. Agreement between methods doesn't show that they're right.", "quantities": [{"quantity": "the barrier from the lowest earlier minimum on the surface to the saddle, in eV", "methods_and_checks": ["Plane-wave PAW DFT on slabs in the DFT code, with no zero-point terms. A learned potential proposed the structures, r²SCAN+rVV10 converged them, and any other method is a single point on those. This sort of step hasn't been checked against measurements. Where 17 of our saddles' energies from the gas were set against experiments, mostly for small molecules on silicon and metals, r²SCAN+rVV10 was off by 0.38 eV on average (70% of their mean size), and too low in 16. On the same structures the error was 0.30 eV (55%) in rev-vdW-DF2, 0.28 eV (51%) in RPBE. RPBE has no dispersion term, so can put a state that dispersion binds, as it does a large adsorbed molecule, far too high. The methods' agreement is therefore also counted without it."], "members": [{"member": "the crystal's own", "note": "Its own record lists a doubt. In one of its states a bare dimer is flat, and the methods disagree on what that costs. The program warned of one of its states in HSE06-D3(BJ).", "r²SCAN+rVV10": 0.83, "HSE06-D3(BJ)": 1.02, "rev-vdW-DF2": 0.71, "RPBE": 0.72}, {"member": "with its top layer of Ge", "note": "The program warned of one of its states in rev-vdW-DF2 and RPBE.", "r²SCAN+rVV10": 1.13, "HSE06-D3(BJ)": 1.38, "rev-vdW-DF2": 0.9, "RPBE": 0.97}], "agreement": {"margin": 0.03, "all methods but RPBE": {"on_each_member's_sign": {"agree": 2, "disagree": 0}, "on_each_pair's_order": {"agree": 1, "disagree": 0}}, "all methods": {"on_each_member's_sign": {"agree": 2, "disagree": 0}, "on_each_pair's_order": {"agree": 1, "disagree": 0}}, "HSE06-D3(BJ) against r²SCAN+rVV10": {"on_each_member's_sign": {"agree": 2, "disagree": 0}, "on_each_pair's_order": {"agree": 1, "disagree": 0}, "mean_difference": 0.22, "mean_absolute_difference_as_percent_of_the_mean_size": 22.4, "mean_absolute_difference_in_changes_between_members_as_percent_of_their_mean_size": 20.0}, "rev-vdW-DF2 against r²SCAN+rVV10": {"on_each_member's_sign": {"agree": 2, "disagree": 0}, "on_each_pair's_order": {"agree": 1, "disagree": 0}, "mean_difference": -0.175, "mean_absolute_difference_as_percent_of_the_mean_size": 17.9, "mean_absolute_difference_in_changes_between_members_as_percent_of_their_mean_size": 36.7}, "RPBE against r²SCAN+rVV10": {"on_each_member's_sign": {"agree": 2, "disagree": 0}, "on_each_pair's_order": {"agree": 1, "disagree": 0}, "mean_difference": -0.135, "mean_absolute_difference_as_percent_of_the_mean_size": 13.8, "mean_absolute_difference_in_changes_between_members_as_percent_of_their_mean_size": 16.7}}}, {"quantity": "the largest rise on the whole way from the reactants to the products, any desorption included, in eV", "methods_and_checks": ["Plane-wave PAW DFT on slabs in the DFT code, with no zero-point terms. A learned potential proposed the structures, r²SCAN+rVV10 converged them, and any other method is a single point on those. This sort of step hasn't been checked against measurements. Where 17 of our saddles' energies from the gas were set against experiments, mostly for small molecules on silicon and metals, r²SCAN+rVV10 was off by 0.38 eV on average (70% of their mean size), and too low in 16. On the same structures the error was 0.30 eV (55%) in rev-vdW-DF2, 0.28 eV (51%) in RPBE. RPBE has no dispersion term, so can put a state that dispersion binds, as it does a large adsorbed molecule, far too high. The methods' agreement is therefore also counted without it."], "members": [{"member": "the crystal's own", "note": "Its own record lists a doubt. In one of its states a bare dimer is flat, and the methods disagree on what that costs. The program warned of one of its states in HSE06-D3(BJ).", "r²SCAN+rVV10": 0.83, "HSE06-D3(BJ)": 1.02, "rev-vdW-DF2": 0.71, "RPBE": 0.72}, {"member": "with its top layer of Ge", "note": "The program warned of one of its states in rev-vdW-DF2 and RPBE.", "r²SCAN+rVV10": 1.13, "HSE06-D3(BJ)": 1.38, "rev-vdW-DF2": 0.9, "RPBE": 0.97}], "agreement": {"margin": 0.03, "all methods but RPBE": {"on_each_member's_sign": {"agree": 2, "disagree": 0}, "on_each_pair's_order": {"agree": 1, "disagree": 0}}, "all methods": {"on_each_member's_sign": {"agree": 2, "disagree": 0}, "on_each_pair's_order": {"agree": 1, "disagree": 0}}, "HSE06-D3(BJ) against r²SCAN+rVV10": {"on_each_member's_sign": {"agree": 2, "disagree": 0}, "on_each_pair's_order": {"agree": 1, "disagree": 0}, "mean_difference": 0.22, "mean_absolute_difference_as_percent_of_the_mean_size": 22.4, "mean_absolute_difference_in_changes_between_members_as_percent_of_their_mean_size": 20.0}, "rev-vdW-DF2 against r²SCAN+rVV10": {"on_each_member's_sign": {"agree": 2, "disagree": 0}, "on_each_pair's_order": {"agree": 1, "disagree": 0}, "mean_difference": -0.175, "mean_absolute_difference_as_percent_of_the_mean_size": 17.9, "mean_absolute_difference_in_changes_between_members_as_percent_of_their_mean_size": 36.7}, "RPBE against r²SCAN+rVV10": {"on_each_member's_sign": {"agree": 2, "disagree": 0}, "on_each_pair's_order": {"agree": 1, "disagree": 0}, "mean_difference": -0.135, "mean_absolute_difference_as_percent_of_the_mean_size": 13.8, "mean_absolute_difference_in_changes_between_members_as_percent_of_their_mean_size": 16.7}}}, {"quantity": "the reaction energy, in eV", "methods_and_checks": ["Plane-wave PAW DFT on slabs in the DFT code, with no zero-point terms. A learned potential proposed the structures, r²SCAN+rVV10 converged them, and any other method is a single point on those. This sort of step hasn't been checked against measurements. Where 17 of our saddles' energies from the gas were set against experiments, mostly for small molecules on silicon and metals, r²SCAN+rVV10 was off by 0.38 eV on average (70% of their mean size), and too low in 16. On the same structures the error was 0.30 eV (55%) in rev-vdW-DF2, 0.28 eV (51%) in RPBE. RPBE has no dispersion term, so can put a state that dispersion binds, as it does a large adsorbed molecule, far too high. The methods' agreement is therefore also counted without it."], "members": [{"member": "the crystal's own", "note": "Its own record lists a doubt. In one of its states a bare dimer is flat, and the methods disagree on what that costs. The program warned of one of its states in HSE06-D3(BJ).", "r²SCAN+rVV10": -1.24, "HSE06-D3(BJ)": -1.15, "rev-vdW-DF2": -1.08, "RPBE": -1.13}, {"member": "with its top layer of Ge", "r²SCAN+rVV10": -0.83, "HSE06-D3(BJ)": -0.73, "rev-vdW-DF2": -0.68, "RPBE": -0.7}], "agreement": {"margin": 0.03, "all methods but RPBE": {"on_each_member's_sign": {"agree": 2, "disagree": 0}, "on_each_pair's_order": {"agree": 1, "disagree": 0}}, "all methods": {"on_each_member's_sign": {"agree": 2, "disagree": 0}, "on_each_pair's_order": {"agree": 1, "disagree": 0}}, "HSE06-D3(BJ) against r²SCAN+rVV10": {"on_each_member's_sign": {"agree": 2, "disagree": 0}, "on_each_pair's_order": {"agree": 1, "disagree": 0}, "mean_difference": 0.095, "mean_absolute_difference_as_percent_of_the_mean_size": 9.2, "mean_absolute_difference_in_changes_between_members_as_percent_of_their_mean_size": 2.4}, "rev-vdW-DF2 against r²SCAN+rVV10": {"on_each_member's_sign": {"agree": 2, "disagree": 0}, "on_each_pair's_order": {"agree": 1, "disagree": 0}, "mean_difference": 0.155, "mean_absolute_difference_as_percent_of_the_mean_size": 15.0, "mean_absolute_difference_in_changes_between_members_as_percent_of_their_mean_size": 2.4}, "RPBE against r²SCAN+rVV10": {"on_each_member's_sign": {"agree": 2, "disagree": 0}, "on_each_pair's_order": {"agree": 1, "disagree": 0}, "mean_difference": 0.12, "mean_absolute_difference_as_percent_of_the_mean_size": 11.6, "mean_absolute_difference_in_changes_between_members_as_percent_of_their_mean_size": 4.9}}}]}